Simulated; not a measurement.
{"formula": "Cs4CdP2", "space_group": "R-3m", "property": "refractive index and optical absorption", "method": {"name": "r²SCAN+rVV10 by independent particles, moved to HSE06's gap, without excitons, local fields, phonons or spin–orbit coupling", "program": "dft", "known_error": "In our tests on 54 crystals with direct gaps over 1.2 eV, it missed the refractive index measured below the gap by 3% on average, while Abbe numbers were about a quarter too high, and absorption near the edge was often only half the measured."}, "notes": ["The onsets share the error of HSE06's gap. In our tests on 150 semiconductors to which it gave 1 to 4 eV, HSE06 missed the measured gap by 0.3 eV on average, and was up to about 1 eV too narrow in ionic ones."], "caution": "Some of these results are doubtful; see the notes after them.", "structure": {"cell": {"a": 6.172, "c": 28.113}, "sites": [["Cs", "6c", 0, 0, 0.2088], ["Cs", "6c", 0, 0, 0.384], ["Cd", "3a", 0, 0, 0], ["P", "6c", 0, 0, 0.085]], "relaxed_in": "r²SCAN+rVV10", "starting_structure": "a calculated one, made by putting other elements into a structure from the Materials Project or the Crystallography Open Database and relaxing it with the learned potential PET-OMat"}, "values": {"refractive_index_at_long_wavelengths": 2.3, "electronic_permittivity": 5.3, "refractive_index_at_589_nm": 2.83, "refractive_index_at_589_nm_by_polarisation": {"across c": 2.6, "along c": 3.23}, "birefringence_at_long_wavelengths": 0.356, "birefringence_at_589_nm": 0.627, "abbe_number": null, "onset_of_direct_absorption_at_1_per_μm_eV": 2.16, "onset_above_band_gap_eV": 0.78, "onset_of_direct_absorption_at_10_per_μm_eV": 2.47, "direct_absorption_at_589_nm_per_μm": 0.17, "efficiency_of_an_ideal_solar_cell_0.5_μm_thick_by_direct_absorption_percent": 11.5}, "ground_state": {"method": "r²SCAN+rVV10", "program": "dft", "energy_above_hull_meV_per_atom": 0, "magnetic_order": "none"}, "notes_on_the_results": {"notes": ["Every transition is moved up by 0.45 eV, which makes the least direct gap 1.73 eV, as in HSE06. The band gap in HSE06 is 1.39 eV, and without phonons nothing is absorbed between the two.", "The transition across r²SCAN+rVV10's least direct gap, at Γ, is forbidden or nearly so: its Kane energy 2|p|²/m is under 0.01 eV. The first transition at that point whose mean Kane energy is 1 eV or more lies 0.68 eV higher.", "Direct absorption that is under 1 per μm, but can still matter in a thick piece, begins at the least direct gap of 1.73 eV.", "Some polarisation reaches 1 per μm at 2.15 eV, and at 2.31 eV all of them do, a spread of 0.16 eV. By axis, it is first reached at 2.15 eV across c and 2.31 eV along c.", "Up to 9 eV, the mean ε₂, smoothed by 0.1 eV, has peaks of 9.7 at 2.9 eV, 6.0 at 4.2 eV and 7.1 at 5.4 eV.", "Light of 589 nm lies above the direct gap, so the index there is the real part of a complex one, which we haven't tested and which can change fast with the wavelength. The mean index rises by 0.8598 from 656 to 486 nm, for an Abbe number of 2.1, which doesn't count, since the crystal absorbs at or near those wavelengths.", "Sunlight (AM1.5G) offers 33.3 mA/cm² above the band gap of 1.39 eV, of which a film 500 nm thick on a mirror, with no reflection at its front, absorbs 11.7 by direct transitions. With only the radiative loss of a perfect absorber with that gap, a film's efficiency would be 11.5%. With so indirect a gap a real film also absorbs with a phonon's help, as silicon does, and could be far more efficient.", "The remaining notes are on the crystal's structure and ground state.", "At its size, the gap in r²SCAN+rVV10 is typically 20 to 40% too narrow, by our tests, and can be under half the real one."]}, "run_times": {"this_property": ["HSE06 single point with band energies (7 atoms, 49 k-points, bands at 2 k-points): 21 s on 16 vCPUs (Intel Xeon).", "r²SCAN+rVV10 single point with independent-particle optics (7 atoms, 108 k-points, 85 bands, k·p interpolation between the k-points): 38 s on 4 vCPUs (Intel Xeon).", "r²SCAN+rVV10 single point with independent-particle optics (7 atoms, 108 k-points, 1 k-point for the optics, 14 empty bands): 32 s on 4 vCPUs (Intel Xeon).", "Together these used 10 vCPU-minutes."]}}